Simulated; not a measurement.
{"formula": "Sr4SnSe5", "space_group": "I4", "property": "surface energy and band edges", "of": {"face": "(1 1 0)", "terminations": ["SnSe, with SrSe at 1.38 Å beneath it as cut", "SrSe, with SrSe at 1.39 Å, SrSe at 2.79 Å and SrSe at 4.18 Å beneath it as cut"]}, "method": {"name": "r²SCAN+rVV10 on a slab, with HSE06 for the band edges that are marked so", "program": "dft", "known_error": "In our tests on ten faces, ionisation energies were on average 0.4 eV off in HSE06 and 0.8 in r²SCAN, and up to 1.1 and 1.7 too low (MgO), and seven faces' affinities 0.3 and 0.4 eV off on average, and up to 0.9 and 1.2; the surface energy is untested."}, "notes": ["The band edges are the crystal's own, and leave out the face's states in the gap, which either side may hold.", "The cut breaks 9.2 Sr–Se (3.09 to 3.11 Å) and 4.6 Sn–Se (3.09 Å) bonds per nm², for the two new faces together.", "The slab's two sides differ, so its energy and stress are their means, and any pair of numbers is in the order of the terminations.", "The slab is bare and stoichiometric. A learned potential (PET-OMat) chose its cut and starting positions, from which r²SCAN+rVV10 relaxed it, with its middle held. A reconstruction may have been missed.", "The values leave out spin–orbit coupling.", "The remaining notes are on the crystal's structure and ground state.", "The gap in r²SCAN+rVV10 is typically 20 to 30% too narrow, by our tests."], "caution": "Some of these results are doubtful; see the notes after them.", "values": {"mean_surface_energy_J_per_m2": 0.61, "ionisation_energy_eV": [5.31, 4.15], "electron_affinity_eV": [3.17, 2.01], "ionisation_energy_hse06_eV": [5.44, 4.3], "electron_affinity_hse06_eV": [2.96, 1.82], "filled_surface_states_above_valence_top_eV": 0.21, "mean_tensile_surface_stress_averaged_over_directions_N_per_m": 0.3, "outer_atoms_move_out_from_slab_middle_A": [{"Sn": -0.28, "Se": -0.07}, {"Se": 0.04, "Sr": -0.1}]}, "structure": {"cell": {"a": 9.817, "c": 6.231}, "sites": [["Sr", "8c", 0.1011, 0.2995, 0], ["Sn", "2a", 0, 0, 0.4824], ["Se", "2a", 0, 0, 0.0397], ["Se", "8c", 0.0993, 0.2984, 0.4988]], "relaxed_in": "r²SCAN+rVV10", "starting_structure": "a calculated one from the Alexandria database", "slab": {"atoms": 30, "thickness_A": 20.8, "surface_cell": {"a": 6.23, "b": 7.61, "gamma": 65.8}}}, "ground_state": {"method": "r²SCAN+rVV10", "program": "dft", "energy_above_hull_meV_per_atom": 20, "magnetic_order": "none"}, "notes_on_the_results": {"notes": ["The final run, on a finer mesh than the relaxation's, leaves forces of up to 0.14 eV/Å, so the moves are rough.", "Another cut of this face gives 0.63 J/m²."]}, "run_times": {"this_property": ["The learned potential PET-OMat, first guess at the structure, which DFT may not use (10 atoms): 9 s on 4 vCPUs (AMD EPYC).", "The learned potential PET-OMat, screening and relaxations of candidate slabs, 3 runs (at most 128 atoms): from 36 s (1 face) to 4.3 min (14 faces) on 16 vCPUs, summing to 5.8 min.", "r²SCAN+rVV10 relaxation in a fixed cell, 10 runs (cell with vacuum): from 20 s (20 atoms, 9 k-points, 5 steps) to 2.5 min (100 atoms, 3 k-points, 6 steps) on 16 vCPUs (AMD EPYC), summing to 9.5 min.", "r²SCAN+rVV10 single point, 16 runs: from 14 s (20 atoms, 32 k-points) to 2.4 min (100 atoms, 8 k-points, cell with vacuum) on 16 vCPUs (AMD EPYC), summing to 11 min.", "r²SCAN+rVV10 single point, 6 runs: from 20 s (10 atoms, 64 k-points) to 40 s (40 atoms, 2 k-points, cell with vacuum) on 4 vCPUs (AMD EPYC), summing to 2.9 min.", "r²SCAN+rVV10 single point with band energies, 5 runs (cell with vacuum): from 65 s (30 atoms, 12 k-points, bands at 20 k-points) to 5.2 min (100 atoms, 8 k-points, bands at 10 k-points) on 16 vCPUs (AMD EPYC), summing to 13 min.", "r²SCAN+rVV10 single point with band energies (10 atoms, 45 k-points, bands at 1 k-point): 10 s on 4 vCPUs (AMD EPYC).", "HSE06 single point with band energies (10 atoms, 45 k-points, bands at 7 k-points): 55 s on 16 vCPUs (AMD EPYC).", "HSE06 single point, 5 runs (cell with vacuum): from 30 s (20 atoms, 4 k-points) to 2.1 min (60 atoms, 2 k-points) on 16 vCPUs (AMD EPYC), summing to 5.2 min.", "Together these used 12 vCPU-hours.", "These runs were for 5 cuts of its faces together."]}}